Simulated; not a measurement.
{"formula": "MnScInSe3", "space_group": "Cmcm", "property": "orbital make-up of the electronic states", "method": {"name": "r²SCAN+rVV10, with Löwdin's projections of the states", "program": "our DFT code", "known_error": "In our tests on 61 crystals, our DFT code and VASP agreed within 0.05 eV on a centre and 1 point on a share nine times in ten, but another choice of orbitals often changes a share by 10 to 60% of itself, and typically moves a centre by 0.1 eV, or by 0.3 for an early metal's d and 0.7 for a metal's p."}, "notes": ["Our DFT code projects the states on free atoms' orbitals, made orthogonal by Löwdin's method, and our own script averages over energy, so counts and shares are approximate.", "A shell's centre is the mean energy of the middle 80% of its filled states, over all its element's atoms, and its marks are the means around their 10% and 90% points. Its count includes its share of the bonds, so a formally empty shell has one too.", "Energies are from the valence-band top, and states are counted down to −12 eV, or −17 for Sc 3d, In 5s, In 5p and Se 4p. A shell may have gaps between its marks, so its centre is a mean and needn't be a level. Weight in a distant band can pull a mark far out, and the centre too.", "The shares of the highest filled and the lowest empty state are means over any states that are degenerate with them. Those within 0.3 eV can differ, since a flatter band nearby can outweigh that state.", "The rest of the states lies in shells that aren't named, such as most elements' outer s, or in no orbital, as between the atoms. Most metals' empty p shells aren't projected on, so their neighbours' counts and shares take in part of that weight.", "The d shell of Sc is wide enough to take in part of the neighbours' states, so its weight in the filled states can be too high.", "These states are calculated without spin–orbit coupling, which would split In 5p and Se 4p.", "The remaining notes are on the crystal's structure and ground state.", "Without a U, the gap in r²SCAN+rVV10 of a compound with moments on an open d shell can be several times too narrow.", "r²SCAN+rVV10 can choose the wrong magnetic order, or give one to a crystal that really has none."], "structure": {"cell": {"a": 3.919, "b": 13.971, "c": 10.567}, "sites": [["Mn", "4c", 0, 0.4426, 0.25], ["Sc", "4a", 0, 0, 0], ["In", "4c", 0, 0.738, 0.25], ["Se", "4c", 0, 0.057, 0.25], ["Se", "8f", 0, 0.3678, 0.0399]], "relaxed_in": "r²SCAN+rVV10", "starting_structure": "a calculated one from the Alexandria database"}, "values": {"filled_shells": {"Mn 3d": {"electrons_per_atom": 5.4, "centre_eV": -3.08, "lower_mark_eV": -4.4, "upper_mark_eV": -1.2}, "Sc 3d": {"electrons_per_atom": 1.7, "centre_eV": null, "lower_mark_eV": null, "upper_mark_eV": -1.1}, "In 5s": {"electrons_per_atom": 1.9, "centre_eV": -3.32, "lower_mark_eV": -5.7, "upper_mark_eV": -0.7}, "In 5p": {"electrons_per_atom": 1.0, "centre_eV": null, "lower_mark_eV": null, "upper_mark_eV": -1.6}, "Se 4p": {"electrons_per_atom": 4.7, "centre_eV": -2.85, "lower_mark_eV": -4.9, "upper_mark_eV": -1.1}}, "shares_within_0.3_eV_of_the_valence_band_top_percent": {"Se 4p": 55, "In 5s": 18, "Mn 3d": 18, "Sc 3d": 3, "In 5p": 2, "the rest": 3}, "shares_within_0.3_eV_of_the_conduction_band_bottom_percent": {"Sc 3d": 48, "Mn 3d": 29, "In 5p": 9, "Se 4p": 7, "the rest": 6}, "shares_of_the_highest_filled_state_percent": {"Se 4p": 57, "In 5s": 19, "Mn 3d": 18, "In 5p": 1, "Sc 3d": 1, "the rest": 4}, "shares_of_the_lowest_empty_state_percent": {"Sc 3d": 39, "Mn 3d": 23, "In 5p": 22, "Se 4p": 7, "the rest": 9}}, "ground_state": {"method": "r²SCAN+rVV10", "program": "our DFT code", "energy_above_hull_meV_per_atom": 64, "magnetic_order": "antiferromagnetic"}, "notes_on_the_results": {"notes": ["Part of Sc 3d lies far down, among the s bands, which pull its lower mark down to −8.6 eV, and can pull its centre too, which comes out at −2.75 eV, so neither is given as a value.", "Part of In 5p lies far down, among the s bands, which pull its lower mark down to −13.1 eV, and can pull its centre too, which comes out at −4.92 eV, so neither is given as a value."]}, "run_times": {"this_property": ["Our DFT code, r²SCAN+rVV10 single point with density of states (24 atoms, 48 k-points, 384-point k-mesh for the density of states, spin-polarised): 4.0 min on 16 vCPUs (AMD EPYC)."]}}